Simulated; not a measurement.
{"formula": "Ca7NbSi4O17F", "space_group": "Pc", "property": "elastic stiffness", "method": {"name": "r²SCAN, from the stresses under small strains with the atoms relaxed, at 0 K", "program": "dft", "known_error": "In our tests of r²SCAN on semiconductors and insulators without moments, the bulk modulus was typically 6% from the measured one (167 crystals), and the shear modulus 4%, mostly too high (57)."}, "notes": ["The remaining notes are on the crystal's structure and ground state.", "In a wide-gap oxide of Ti, V, Nb, Ta, Mo or W, the gap in r²SCAN is typically 0 to 15% below the measured edge of absorption, by our tests."], "caution": "Some of these results are doubtful; see the notes after them.", "values": {"bulk_modulus_GPa": null, "shear_modulus_GPa": null, "young_modulus_GPa": null, "poisson_ratio": null, "elastically_stable": null, "elastic_constants_GPa": null, "density_g_per_cm3": 3.29}, "measured": ["Measured: density 3.32 g/cm³ (niocalite, measured specific gravity, natural crystal).", "Measured: density 3.3 g/cm³ (niocalite, calculated from X-ray cell)."], "structure": {"cell": {"a": 7.382, "b": 10.436, "c": 10.824, "beta": 109.7}, "sites": [["Ca", "2a", 0, 0.1197, 0], ["Ca", "2a", 0.1358, 0.3345, 0.7345], ["Ca", "2a", 0.2054, 0.1479, 0.3773], ["Ca", "2a", 0.3299, 0.3643, 0.152], ["Ca", "2a", 0.5132, 0.1294, 0.9783], ["Ca", "2a", 0.647, 0.3466, 0.7478], ["Ca", "2a", 0.7135, 0.1677, 0.3908], ["Nb", "2a", 0.8258, 0.3603, 0.1271], ["Si", "2a", 0.0321, 0.4321, 0.4495], ["Si", "2a", 0.3347, 0.0535, 0.6924], ["Si", "2a", 0.4492, 0.4458, 0.4323], ["Si", "2a", 0.8959, 0.0581, 0.7018], ["O", "2a", 0.0158, 0.2805, 0.4687], ["O", "2a", 0.0565, 0.2629, 0.1862], ["O", "2a", 0.1131, 0.0306, 0.6942], ["O", "2a", 0.2602, 0.4733, 0.4776], ["O", "2a", 0.3155, 0.002, 0.5481], ["O", "2a", 0.3912, 0.2021, 0.727], ["O", "2a", 0.4181, 0.4694, 0.8011], ["O", "2a", 0.4561, 0.0348, 0.3138], ["O", "2a", 0.4541, 0.2974, 0.3941], ["O", "2a", 0.6244, 0.4877, 0.5627], ["O", "2a", 0.6418, 0.271, 0.1788], ["O", "2a", 0.7518, 0.2797, 0.9635], ["O", "2a", 0.7622, 0.0058, 0.5608], ["O", "2a", 0.8745, 0.2091, 0.7253], ["O", "2a", 0.9067, 0.4871, 0.3052], ["O", "2a", 0.9031, 0.0236, 0.3302], ["O", "2a", 1.0053, 0.4953, 0.0756], ["F", "2a", 0.233, 0.2528, 0.9564]], "relaxed_in": "r²SCAN", "starting_structure": "a measured one from the Crystallography Open Database"}, "ground_state": {"method": "r²SCAN", "program": "dft", "energy_above_hull_meV_per_atom": 0, "magnetic_order": "none"}, "notes_on_the_results": {"notes": ["A strain of about 1% moves atoms by up to 0.23 Å, too far for the stresses to be taken as linear in it, so there are no reliable elastic constants. The crystal is very soft along that motion, or unstable. Atoms of the site O10, counting that element's sites in the structure's order, move furthest, one of them roughly along [210], under the strain ε₅ = +1.5%, ε₆ = −1.5% (x along a and y in the plane of a and b).", "A linear fit to the stresses all the same gives, in GPa, C₁₁ = 197, C₁₂ = 70.7, C₁₃ = 61.8, C₂₂ = 176, C₂₃ = 62.8, C₃₃ = 160, C₄₄ = 54.9, C₅₅ = 42.7, C₆₆ = 47.7, C₁₅ = 5.5, C₂₅ = −5.2, C₃₅ = 1.7, C₄₆ = −2.6 (atoms relaxed under strains of about 1%, x along a and y in the plane of a and b). Hill's mean of those gives a bulk modulus of 102 GPa and a shear modulus of 51.0 GPa. These numbers may be far off, and don't count as results."]}, "run_times": {"this_property": ["r²SCAN relaxation in a fixed cell for the elastic constants, 3 runs (60 atoms, 24 k-points): from 54 s (6 steps) to 1.8 min (7 steps) on 16 vCPUs, summing to 3.6 min.", "r²SCAN relaxation in a fixed cell for the elastic constants (60 atoms, 24 k-points, 6 steps): 6.0 min on 4 vCPUs (Intel Xeon Platinum 8375C).", "r²SCAN relaxation in a fixed cell for the elastic constants, 4 runs (60 atoms, 24 k-points): from 6 s (6 steps) to 7 s (7 steps) on one H100 GPU, summing to 27 s.", "Together these used 82 vCPU-minutes and 27 s of an H100."]}}